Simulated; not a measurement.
{"formula": "Th2Se5", "space_group": "Pbcn", "property": "self-trapping of a carrier as a small polaron", "of": {"carrier": "hole"}, "method": {"name": "r²SCAN supercell at one k-point, searched from several distortions in PBEsol, with the carrier's self-interaction avoided by taking its energy from an orbital of the distorted, neutral cell and its forces from a run with a twentieth of it", "program": "VASP 6.6.1, with our DFT code for the permittivities", "known_error": "In 34 cases in oxides and halides, of which only three were free holes, it agreed with measurement on whether a carrier traps itself."}, "notes": ["A starting distortion around a single atom was calculated for Se and Th.", "The values leave out spin–orbit coupling."], "values": {"trapping_energy_eV": 0.0}, "structure": {"cell": {"a": 8.029, "b": 10.722, "c": 8.041}, "sites": [["Th", "8d", 0.262, 0.1471, -0.0129], ["Se", "4c", 0, 0.7496, 0.25], ["Se", "8d", 0.11, 0.1021, 0.3596], ["Se", "8d", 0.1325, 0.3927, 0.1162]], "relaxed_in": "r²SCAN", "starting_structure": "a measured one from the Crystallography Open Database"}, "ground_state": {"method": "r²SCAN", "program": "our DFT code", "energy_above_hull_meV_per_atom": 0, "magnetic_order": "none"}, "notes_on_the_results": {"notes": ["The supercell has 56 atoms, and its images lie 11.4 Å apart. In that cell, at one mean-value k-point, away from Γ, VASP relaxed four starting distortions with PBEsol, in which none bound the hole, and then the likeliest of them with r²SCAN. In r²SCAN, at that k-point, the undistorted cell's highest filled orbital is 81% on Se and 19% on Th, counting only what lies within spheres about the atoms.", "No self-trapped hole was found. From the likeliest starting structure it spread too far to count as localised in both functionals, even when the forces that it exerts on the atoms were artificially increased. So the trapping energy is given as 0. A large polaron, wider than the cell, isn't ruled out.", "The remaining notes are on the crystal's structure and ground state.", "At its size, the gap in r²SCAN is typically 20 to 40% too narrow, by our tests, and can be under half the real one."]}, "run_times": {"this_property": ["Our DFT code, r²SCAN single point (28 atoms, 3×3×3 k-mesh): 20 s on 4 vCPUs (Intel Xeon).", "Our DFT code, r²SCAN single point (28 atoms, 72 k-points): 17 s on 16 vCPUs (AMD EPYC).", "Our DFT code, r²SCAN DFPT Γ-point phonons, permittivity and Born charges with their ground state (28 atoms, 36 k-points, 800-point k-mesh for the field's response in a reduced basis): 44 min on 32 vCPUs (Intel Xeon)."]}}